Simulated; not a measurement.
{"formula": "AgI", "space_group": "P6_3mc", "property": "the gap and the moments in a hybrid functional", "method": {"name": "a hybrid functional, starting from the crystal as relaxed in r²SCAN+rVV10", "program": "dft", "settings": {"hybrid": "B3LYP"}, "run_in": "B3LYP", "as_run": ["The DFT code calculated the crystal as relaxed in r²SCAN+rVV10, with no atom moved, in B3LYP, which has 20% exact exchange at every range, with parameters fitted to molecules."], "in_general": "Bands and any moments are made self-consistent in the hybrid from the ground state's magnetic order, with atoms held and without spin–orbit coupling. The less a crystal screens, the more exact exchange it needs. In our tests against 125 nonmagnetic solids' measured gaps, HSE06 was mostly nearer where PBE0 gave under 5 eV, which averaged 0.5 too wide. PBE0 was nearer above. Beyond 6.5 eV both fell short. The DFT code gives the levels and the moments, and our own scripts find the band edges among them.", "caveats": ["Spin–orbit coupling, which is left out, may narrow this gap. In our tests on 207 iodides, pooled over methods from PBE and r²SCAN to hybrids and G₀W₀, it took 0.2 eV off the gap in the median, and up to 0.5."]}, "notes": ["The DFT code calculated the crystal as relaxed in r²SCAN+rVV10, with no atom moved, in B3LYP, which has 20% exact exchange at every range, with parameters fitted to molecules."], "values": {"band_gap_by_B3LYP_in_eV": 2.78}, "structure": {"cell": {"a": 4.605, "c": 7.538}, "sites": [["Ag", "2b", "1/3", "2/3", 0], ["I", "2b", "1/3", "2/3", 0.3742]], "relaxed_in": "r²SCAN+rVV10", "starting_structure": "a measured one from the Crystallography Open Database"}, "notes_on_the_results": {"notes": ["Band gap (B3LYP): 2.78 eV, direct, at Γ. Spin–orbit coupling, which is left out, may narrow this gap. In our tests on 207 iodides, pooled over methods from PBE and r²SCAN to hybrids and G₀W₀, it took 0.2 eV off the gap in the median, and up to 0.5. r²SCAN+rVV10's own gap is 1.79 eV, and direct."]}, "run_times": {"this_calculation": ["B3LYP single point with band energies (4 atoms, 75 k-points, bands at 1 k-point): 11 s on 16 vCPUs (AMD EPYC)."]}}